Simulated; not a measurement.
{"formula": "Cu2BeSiTe4", "space_group": "I-42m", "property": "orbital make-up of the electronic states", "method": {"name": "r²SCAN+rVV10, with Löwdin's projections of the states", "program": "our DFT code", "known_error": "In our tests on 61 crystals, our DFT code and VASP agreed within 0.05 eV on a centre and 1 point on a share nine times in ten, but another choice of orbitals often changes a share by 10 to 60% of itself, and typically moves a centre by 0.1 eV, or by 0.3 for an early metal's d and 0.7 for a metal's p."}, "notes": ["Our DFT code projects the states on free atoms' orbitals, made orthogonal by Löwdin's method, and our own script averages over energy, so counts and shares are approximate.", "A shell's centre is the mean energy of the middle 80% of its filled states, over all its element's atoms, and its marks are the means around their 10% and 90% points. Its count includes its share of the bonds, so a formally empty shell has one too.", "Energies are from the valence-band top, and states are counted down to −12 eV, or −17 for Si 3p, Te 5s and Te 5p. A shell may have gaps between its marks, so its centre is a mean and needn't be a level. Weight in a distant band can pull a mark far out, and the centre too.", "The shares of the highest filled and the lowest empty state are means over any states that are degenerate with them. Those within 0.3 eV can differ, since a flatter band nearby can outweigh that state.", "These states are calculated without spin–orbit coupling, which would split Te 5p, and could mix or swap the make-up of the band edges.", "The remaining notes are on the crystal's structure and ground state.", "The ground state's two gaps alone don't show whether spin–orbit coupling has inverted the bands.", "r²SCAN+rVV10 puts Cu's and Ag's filled d levels too high, so such a compound's gap is typically 0.6 to 1.1 eV too narrow, and can close.", "With spin–orbit coupling a gap in r²SCAN+rVV10 is usually too narrow, unless the bands are inverted, so it needn't be nearer the real one than the gap without."], "caution": "Some of these results are doubtful; see the notes after them.", "structure": {"cell": {"a": 5.786, "c": 11.838}, "sites": [["Cu", "4d", 0, 0.5, 0.25], ["Be", "2a", 0, 0, 0], ["Si", "2b", 0, 0, 0.5], ["Te", "8i", 0.244, 0.244, 0.1245]], "relaxed_in": "r²SCAN+rVV10", "starting_structure": "a calculated one, made by putting other elements into a structure from the Materials Project or the Crystallography Open Database and relaxing it with the learned potential PET-OMat"}, "values": {"filled_shells": {"Cu 3d": {"electrons_per_atom": 9.8, "centre_eV": -2.65, "lower_mark_eV": -3.8, "upper_mark_eV": -1.5}, "Si 3p": {"electrons_per_atom": 2.5, "centre_eV": null, "lower_mark_eV": null, "upper_mark_eV": -2.3}, "Te 5s": {"electrons_per_atom": 1.7, "centre_eV": -12.16, "lower_mark_eV": -13.2, "upper_mark_eV": -7.9}, "Te 5p": {"electrons_per_atom": 4.4, "centre_eV": -3.74, "lower_mark_eV": -6.2, "upper_mark_eV": -1.1}}, "shares_within_0.3_eV_of_the_valence_band_top_percent": {"Te 5p": 67, "Cu 3d": 27, "Si 3p": 1, "the rest": 5}, "shares_within_0.3_eV_of_the_conduction_band_bottom_percent": {"Te 5p": 39, "Te 5s": 10, "Cu 3d": 4, "Si 3p": 1, "the rest": 46}, "shares_of_the_highest_filled_state_percent": {"Te 5p": 70, "Cu 3d": 27, "the rest": 3}, "shares_of_the_lowest_empty_state_percent": {"Te 5p": 36, "Te 5s": 11, "Cu 3d": 5, "the rest": 48}}, "ground_state": {"method": "r²SCAN+rVV10", "program": "our DFT code", "energy_above_hull_meV_per_atom": 33, "magnetic_order": "none"}, "notes_on_the_results": {"notes": ["Part of Si 3p lies far down, among the s bands, which pull its lower mark down to −12.2 eV, and can pull its centre too, which comes out at −5.48 eV, so neither is given as a value.", "The rest of the states lies in shells that aren't named, such as most elements' outer s, or in no orbital, as between the atoms. At the conduction-band bottom it is so large that the named shells are a poor description. Most metals' empty p shells aren't projected on, so their neighbours' counts and shares take in part of that weight."]}, "run_times": {"this_property": ["Our DFT code, r²SCAN+rVV10 single point with density of states (8 atoms, 6×6×6 k-mesh, 11×11×11 k-mesh for the density of states): 26 s on 16 vCPUs (AMD EPYC)."]}}